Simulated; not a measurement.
{"title": "Electromigration barriers: the Si vacancy on TaSi2(11-20)", "crystal": {"formula": "TaSi2", "structure": "C40", "space group": "P6_222 (180)", "r²SCAN conventional cell's edges in Å, and its angles": [4.777, 4.777, 6.557, 90.0, 90.0, 120.0]}, "face": "An ideal cut, bare and relaxed, with no search for a reconstruction or segregation. It has Si and Ta outermost. Of this plane's 2 ideal cuts it's the lowest in r²SCAN, at the exact composition. Those cuts are all between whole layers. A face with only part of its top layer wasn't among them, and can be lower.", "method": "Plane-wave PAW DFT, in a periodic slab of 72 atoms, 8.4 Å thick, with its lowest layers held, about 15 Å of vacuum and a dipole correction, at the perfect crystal's lattice at 0 K, with no spin–orbit coupling or zero-point energy. The learned potential PET-MAD proposed the starting structures, and gives none of the values. Structures and vibrations are r²SCAN's, without spin, with 0.25 eV of Gaussian smearing and k-points about 0.24 Å⁻¹ apart. Energies are single points on an interpolated mesh that is twice as fine, extrapolated from 0.15 eV of smearing to none, each with a search for lower electronic and magnetic states at 0.30 Å⁻¹. PBEsol and RPBE take those structures, scaled to their own volumes of the crystal. The smooth cutoff's middle is 360 eV in r²SCAN and 360 eV in the others. The vibrations of the saddle of hop 2, the saddle of hop 3 and the saddle of hop 5 were run separately, in 12 minutes on an H100, and aren't among its listed runs.", "lab_check": "This method missed its lab check. The main method differed from 11 measured barriers of a metal's own adatom, on faces of Al, Cu, Ir, Rh and W, by 22% on average (9 too high), and gave no value for 1 more. Our limit for passing is 20%. Vacancies, formation energies and compounds' faces are unchecked.", "our_tests": "In r²SCAN, on pure metals, larger slabs moved 47 defects' easiest barriers on average by 5% of their mean size (0.29 eV at most, and 8 by over 10%), their formation energies by 10% (0.22 eV, and 22), and 39 activation energies by 4% (0.28 eV, and 7). Denser k-points moved barriers and activation energies by under 1% on average, and δD's prefactor by up to twofold. Compounds' faces weren't tested so. A search can miss a lower form or route. ", "about": "As this defect travels it carries 1 Si atom the other way. A migration barrier is the highest saddle of the lowest route found on which the defect advances without end, over the lowest form that has the same atoms, which needn't lie on that route. How much it carries depends on its number too, so the activation energy adds its formation energy, with atoms taken from or given to the bulk. That is an effective energy at 300 °C, with the chemical potentials that the bulk's single defects set at the exact composition. δD is its number per area in equilibrium, with its vibrations' entropy, times its diffusion coefficient and an atom's volume, on a terrace with no steps or thermal expansion. Neither δD nor the activation energy is given where it forms for under 0.15 eV in this slab, since a face with so cheap a defect wouldn't stay as it was cut. Rates are from classical harmonic transition-state theory, with the forms in equilibrium with each other, and are poor for barriers under about 0.15 eV. All methods use r²SCAN's vibrations of all the free atoms, in which any mode under 0.8 THz counts as that, but for a saddle's unstable one. Diffusion is that of a walk on the listed hops. A hop with no prefactor of its own takes that of r²SCAN's limiting one, and a form with no vibrations of its own takes the entropy of r²SCAN's lowest. The walk's count of parallel paths can be threefold off. The temperatures stand for a working chip, an accelerated test and the hottest step in making its wiring, at zero pressure. The current's force isn't calculated here. Lengths are in Å, volumes in Å³, charges in e and moments in μB. Directions have three indices. Bader charges are rough, and are left out where the program found their basins unstable. In r²SCAN the Si vacancy on (11-20) rests at 0 K as Si vacancy, Si on Ta's site and Ta on Si's site, which is 0.34 eV lower, and its barrier counts from there.", "search": {"about": "The potential tried hops of near atoms of either element into an empty site, and of two in a chain where one alone fell back. The defect had to stay within about 5 Å across, with at most three further misplaced atoms or empty sites, and no deeper than 1.6 Å. It sought no saddle over 7 eV. r²SCAN screened the likely hops by single points, and refined the lowest routes by climbing-image elastic bands.", "on the potential": {"forms": 77, "elastic bands": 341}, "in r²SCAN": {"single points": 21, "relaxations": 7, "elastic bands": 7}}, "supercell": [[6.5569, -8.2733, 0.0], [6.5569, 8.2733, 0.0], [0.0, 0.0, 23.0]], "top layers of the clean face, in r²SCAN": {"Si": {"mean Bader charge": -0.46}, "Ta": {"mean Bader charge": 0.91}}, "forms, with energies over each method's lowest": [{"form": 1, "energy, eV": {"r²SCAN": 0.0, "PBEsol": 0.0, "RPBE": 0.0}, "in r²SCAN": {"parts": [{"part": "Si vacancy", "site's depth under the top": 0.1, "neighbours": {"Si": "2 at 2.45, 1 at 2.51, 2 at 2.87, 1 at 3.12, 1 at 3.20", "Ta": "1 at 2.79, 1 at 2.82"}, "neighbours in the perfect cell": {"Si": "1 at 2.48, 1 at 2.50, 1 at 2.59, 1 at 2.88, 2 at 3.15", "Ta": "1 at 2.59, 1 at 2.68, 1 at 2.75"}, "neighbours' mean Bader charges": {"Si": -0.45, "Ta": 0.9}}, {"part": "Si on Ta's site", "site's depth under the top": 0.2, "neighbours": {"Si": "1 at 2.41, 1 at 2.47, 1 at 2.53, 1 at 2.88", "Ta": "1 at 2.76, 1 at 2.84, 1 at 2.97"}, "Bader charge": -0.32}, {"part": "Ta on Si's site", "site's depth under the top": 1.1, "neighbours": {"Si": "1 at 2.47, 1 at 2.58, 1 at 2.63, 1 at 2.65, 1 at 2.76, 1 at 2.83", "Ta": "1 at 2.82"}, "Bader charge": 0.95}], "the parts' distances from each other, from an antisite's lattice site": [2.59, 4.6, 2.57], "other atoms far off any site, with that distance": [["Si", 1.18], ["Ta", 1.13]], "structure": {"elements, in order": "Si16Ta8Si31Ta16", "positions": [[5.4641, 5.4473, 6.5], [5.4641, 2.8261, 6.5], [3.2785, 3.4814, 7.635], [7.6497, -3.4814, 7.635], [3.2785, 0.6553, 7.7533], [7.6497, -0.6553, 7.7533], [5.4641, 1.3106, 8.8883], [12.0211, -1.3106, 8.8883], [5.4641, -2.8261, 6.5], [5.4641, -5.4473, 6.5], [9.8354, 3.4814, 7.635], [7.6497, 4.792, 7.635], [9.8354, 0.6553, 7.7533], [1.0928, -0.6553, 7.7533], [12.0211, 1.3106, 8.8883], [5.4641, -1.3106, 8.8883], [5.4641, 0.0, 6.5], [7.6497, -6.205, 7.6942], [9.8354, -2.0683, 7.6942], [5.4641, 4.1367, 8.8883], [12.0211, 0.0, 6.5], [7.6497, 2.0683, 7.6942], [3.2785, -2.0683, 7.6942], [5.4641, -4.1367, 8.8883], [9.8333, -0.6654, 9.9869], [1.1106, 0.6716, 9.9717], [9.8346, -3.4713, 10.1119], [7.6654, -4.8098, 10.0979], [5.4643, 5.5092, 11.3456], [5.4597, 2.8721, 11.3125], [3.2594, 3.4902, 12.4042], [7.6313, -3.4781, 12.3761], [3.2709, 0.6368, 12.6607], [7.6804, -0.6641, 12.4705], [5.4953, 1.3684, 13.8162], [9.8171, -0.7095, 14.952], [0.9821, -2.267, 14.3321], [9.8345, -3.3969, 14.8765], [7.6899, -4.7303, 14.9239], [3.2854, -0.6587, 9.9819], [7.6556, 0.6574, 9.9706], [3.2717, -3.4635, 10.0937], [7.6698, 3.4497, 10.0378], [5.4611, -2.7994, 11.2861], [5.4637, -5.4292, 11.3563], [9.8274, 3.472, 12.4479], [7.6335, 4.6818, 12.2546], [9.943, 0.6355, 12.5727], [1.134, -0.6334, 12.4014], [5.7942, -6.1888, 14.6675], [5.4238, -1.2467, 13.6501], [1.2523, 0.7716, 15.0374], [7.7171, 0.5683, 14.726], [3.0266, -3.4581, 14.8114], [7.495, 3.1833, 14.882], [7.6468, -2.0819, 10.0705], [3.2998, 2.0605, 10.1165], [5.4538, 0.0535, 11.3085], [7.6022, -6.2198, 12.5422], [9.8249, -2.0755, 12.5022], [5.4777, 4.1766, 13.6613], [7.6592, -2.0717, 14.666], [3.2748, 2.2197, 14.7121], [7.638, 6.2057, 10.0748], [9.8599, 2.0595, 10.1151], [12.048, -0.0112, 11.2218], [7.6701, 2.019, 12.4104], [3.2521, -2.0924, 12.4184], [5.4007, -3.9079, 13.7245], [5.6294, 7.974, 14.0258], [9.7823, 2.146, 14.7193]]}}}, {"form": 2, "energy, eV": {"r²SCAN": 0.34, "PBEsol": 0.17, "RPBE": 0.18}, "in r²SCAN": {"parts": [{"part": "Si vacancy", "site's depth under the top": 0.1}]}}, {"form": 3, "energy, eV": {"r²SCAN": 0.8, "PBEsol": 0.6, "RPBE": 0.62}, "in r²SCAN": {"parts": [{"part": "Si vacancy", "site's depth under the top": 0.0}]}}, {"form": 4, "energy, eV": {"r²SCAN": 1.02, "PBEsol": 0.92, "RPBE": 0.86}, "in r²SCAN": {"parts": [{"part": "Si vacancy", "site's depth under the top": 1.1}]}}], "hops, with energies likewise": [{"hop": 1, "from form": 2, "to form": 2, "moves": ["Si goes 2.41 Å, from Si's site to Si's site"], "saddle, eV": {"r²SCAN": 0.59, "PBEsol": 0.45, "RPBE": 0.45}}, {"hop": 2, "from form": 3, "to form": 3, "moves": ["Si goes 2.78 Å, from Si's site to Si's site"], "saddle, eV": {"r²SCAN": 1.52, "PBEsol": 1.36, "RPBE": 1.3}, "r²SCAN Vineyard prefactor from form 1, THz": 1.0}, {"hop": 3, "from form": 4, "to form": 2, "moves": ["Si goes 2.67 Å, from Si's site to Si's site"], "saddle, eV": {"r²SCAN": 1.57, "PBEsol": 1.42, "RPBE": 1.33}, "r²SCAN Vineyard prefactor from form 1, THz": 4.0}, {"hop": 4, "from form": 3, "to form": 2, "moves": ["Si goes 2.83 Å, from Si's site to Si's site"], "saddle, eV": {"r²SCAN": 1.65, "PBEsol": 1.48, "RPBE": 1.41}, "r²SCAN Vineyard prefactor from form 1, THz": 6.1}, {"hop": 5, "from form": 3, "to form": 4, "moves": ["Si goes 3.13 Å, from Si's site to Si's site"], "saddle, eV": {"r²SCAN": 1.67, "PBEsol": 1.66, "RPBE": 1.52}, "r²SCAN Vineyard prefactor from form 1, THz": 22.0}, {"hop": 6, "from form": 2, "to form": 2, "moves": ["Si goes 4.59 Å, from Si's site to Si's site"], "saddle, eV": {"r²SCAN": 1.93, "PBEsol": 1.94, "RPBE": 1.73}, "r²SCAN Vineyard prefactor from form 1, THz": 25.0}], "directions": {"along [001]": {"the hops in one period of r²SCAN's route, each in some orientation and sense": [6, 1], "limiting hop": {"r²SCAN": 6, "PBEsol": 6, "RPBE": 6}, "migration barrier, eV": {"r²SCAN": 1.93, "PBEsol": 1.94, "RPBE": 1.73, "spread": "0.21 eV, or 11% of their mean size"}, "form 1 isn't on this route, whose barrier from its own lowest form is, in eV": {"r²SCAN": 1.59, "PBEsol": 1.77, "RPBE": 1.55}, "activation energy, with its formation, eV": {"r²SCAN": 3.15, "PBEsol": 3.34, "RPBE": 2.98, "spread": "0.36 eV, or 11% of their mean size"}, "rates": {"r²SCAN unstable mode, i THz": 2.3, "r²SCAN Vineyard prefactor from form 1, in the fixed cell, THz": 25.0, "log10 of the passages over one such saddle each way, per second, over the number of defects in the lowest form": {"100 °C": {"r²SCAN": -12.6, "PBEsol": -12.8, "RPBE": -9.9, "spread": 2.9}, "300 °C": {"r²SCAN": -3.6, "PBEsol": -3.7, "RPBE": -1.8, "spread": 1.9}, "400 °C": {"r²SCAN": -1.0, "PBEsol": -1.1, "RPBE": 0.5, "spread": 1.6}}}, "log10 of the defect's own diffusion coefficient at 300 °C, in cm²/s": {"r²SCAN": -18.2, "PBEsol": -18.3, "RPBE": -16.5}, "log10 of δD, in cm³/s": {"100 °C": {"r²SCAN": -50.6, "PBEsol": -53.2, "RPBE": -48.3, "spread": 4.9}, "300 °C": {"r²SCAN": -35.8, "PBEsol": -37.5, "RPBE": -34.3, "spread": 3.2}, "400 °C": {"r²SCAN": -31.6, "PBEsol": -33.1, "RPBE": -30.4, "spread": 2.7}}, "limiting saddle, in r²SCAN": {"moving atoms": [{"element": "Si", "off the straight line": 0.81, "neighbours": {"Si": "2 at 2.38", "Ta": "2 at 3.10"}, "Bader charge": -0.21}], "structure": {"elements, in order": "Si16Ta8Si31Ta16", "positions": [[5.4641, 5.4473, 6.5], [5.4641, 2.8261, 6.5], [3.2785, 3.4814, 7.635], [7.6497, -3.4814, 7.635], [3.2785, 0.6553, 7.7533], [7.6497, -0.6553, 7.7533], [5.4641, 1.3106, 8.8883], [12.0211, -1.3106, 8.8883], [5.4641, -2.8261, 6.5], [5.4641, -5.4473, 6.5], [9.8354, 3.4814, 7.635], [7.6497, 4.792, 7.635], [9.8354, 0.6553, 7.7533], [1.0928, -0.6553, 7.7533], [12.0211, 1.3106, 8.8883], [5.4641, -1.3106, 8.8883], [5.4641, 0.0, 6.5], [7.6497, -6.205, 7.6942], [9.8354, -2.0683, 7.6942], [5.4641, 4.1367, 8.8883], [12.0211, 0.0, 6.5], [7.6497, 2.0683, 7.6942], [3.2785, -2.0683, 7.6942], [5.4641, -4.1367, 8.8883], [9.8323, -0.6583, 9.9823], [1.096, 0.6583, 9.9823], [9.8196, -3.4739, 10.0868], [7.6656, -4.7994, 10.0868], [5.4793, 5.4259, 11.2811], [5.4584, 2.8242, 11.3166], [3.2858, 3.495, 12.3852], [7.6425, -3.4949, 12.3853], [3.2374, 0.6326, 12.5038], [7.6909, -0.6327, 12.5038], [5.5262, 1.3813, 13.8269], [11.9812, -1.3829, 13.6368], [-1.0927, -0.0001, 15.572], [9.8196, -3.4885, 14.8552], [7.666, -4.7844, 14.8551], [3.2832, -0.6624, 9.9797], [7.645, 0.6623, 9.9797], [3.266, -3.4746, 10.0822], [7.6621, 3.4745, 10.0823], [5.4698, -2.8244, 11.3167], [5.449, -5.4261, 11.281], [9.8289, 3.4779, 12.4182], [7.6564, 4.7955, 12.4183], [9.8768, 0.6451, 12.5705], [1.0514, -0.6451, 12.5706], [5.5041, -6.8907, 13.6368], [5.4021, -1.3815, 13.8271], [3.2013, -0.6014, 14.7114], [7.727, 0.6014, 14.7114], [3.2166, -3.4736, 14.8605], [7.7117, 3.4737, 14.8606], [7.6402, -2.0642, 10.0756], [3.288, 2.0642, 10.0755], [5.4641, -0.0001, 11.3251], [7.6678, -6.166, 12.4358], [9.8175, -2.1072, 12.4356], [5.4624, 4.1451, 13.6514], [7.7707, -2.0616, 14.6272], [3.1579, 2.0618, 14.627], [7.6511, 6.211, 10.0958], [9.8341, 2.0624, 10.0957], [12.021, -0.0001, 11.257], [7.6736, 2.0587, 12.4443], [3.2547, -2.0587, 12.4443], [5.466, -4.1453, 13.6514], [7.6169, 6.1912, 14.7547], [9.8684, 2.0821, 14.7546]]}}}, "across [001]": {"the hops in one period of r²SCAN's route, each in some orientation and sense": [4, 1, 4, 2], "limiting hop": {"r²SCAN": 4, "PBEsol": 4, "RPBE": 4}, "migration barrier, eV": {"r²SCAN": 1.65, "PBEsol": 1.48, "RPBE": 1.41, "spread": "0.24 eV, or 16% of their mean size"}, "form 1 isn't on this route, whose barrier from its own lowest form is, in eV": {"r²SCAN": 1.31, "PBEsol": 1.32, "RPBE": 1.23}, "activation energy, with its formation, eV": {"r²SCAN": 2.87, "PBEsol": 2.89, "RPBE": 2.67, "spread": "0.22 eV, or 8% of their mean size"}, "rates": {"r²SCAN unstable mode, i THz": 4.3, "r²SCAN Vineyard prefactor from form 1, in the fixed cell, THz": 6.1, "log10 of the passages over one such saddle each way, per second, over the number of defects in the lowest form": {"100 °C": {"r²SCAN": -9.5, "PBEsol": -7.3, "RPBE": -6.3, "spread": 3.2}, "300 °C": {"r²SCAN": -1.7, "PBEsol": -0.3, "RPBE": 0.4, "spread": 2.1}, "400 °C": {"r²SCAN": 0.4, "PBEsol": 1.7, "RPBE": 2.2, "spread": 1.8}}}, "log10 of the defect's own diffusion coefficient at 300 °C, in cm²/s": {"r²SCAN": -16.3, "PBEsol": -15.1, "RPBE": -14.4}, "log10 of δD, in cm³/s": {"100 °C": {"r²SCAN": -47.2, "PBEsol": -47.8, "RPBE": -44.8, "spread": 3.0}, "300 °C": {"r²SCAN": -33.8, "PBEsol": -34.2, "RPBE": -32.2, "spread": 2.0}, "400 °C": {"r²SCAN": -30.1, "PBEsol": -30.5, "RPBE": -28.8, "spread": 1.7}}, "limiting saddle, in r²SCAN": {"moving atoms": [{"element": "Si", "off the straight line": 0.4, "neighbours": {"Si": "1 at 2.30", "Ta": "1 at 2.48, 1 at 2.64"}, "Bader charge": -0.55}], "structure": {"elements, in order": "Si16Ta8Si31Ta16", "positions": [[5.4641, 5.4473, 6.5], [5.4641, 2.8261, 6.5], [3.2785, 3.4814, 7.635], [7.6497, -3.4814, 7.635], [3.2785, 0.6553, 7.7533], [7.6497, -0.6553, 7.7533], [5.4641, 1.3106, 8.8883], [12.0211, -1.3106, 8.8883], [5.4641, -2.8261, 6.5], [5.4641, -5.4473, 6.5], [9.8354, 3.4814, 7.635], [7.6497, 4.792, 7.635], [9.8354, 0.6553, 7.7533], [1.0928, -0.6553, 7.7533], [12.0211, 1.3106, 8.8883], [5.4641, -1.3106, 8.8883], [5.4641, 0.0, 6.5], [7.6497, -6.205, 7.6942], [9.8354, -2.0683, 7.6942], [5.4641, 4.1367, 8.8883], [12.0211, 0.0, 6.5], [7.6497, 2.0683, 7.6942], [3.2785, -2.0683, 7.6942], [5.4641, -4.1367, 8.8883], [9.8326, -0.6527, 9.9667], [1.0913, 0.6606, 9.973], [9.8183, -3.4851, 10.0738], [7.6637, -4.8064, 10.0684], [5.4781, 5.436, 11.29], [5.4514, 2.833, 11.3225], [3.2789, 3.515, 12.4283], [7.658, -3.5085, 12.3807], [3.3063, 0.6831, 12.5379], [7.6599, -0.6719, 12.5234], [5.5336, 1.3812, 13.8301], [12.0482, -1.3376, 13.6591], [10.201, -1.7411, 14.9709], [1.079, 0.6393, 14.7607], [7.5205, -4.9391, 14.878], [3.2912, -0.6535, 9.9812], [7.6401, 0.6607, 9.9842], [3.2689, -3.4737, 10.0903], [7.6656, 3.4726, 10.0777], [5.4715, -2.822, 11.3105], [5.4506, -5.4429, 11.3089], [9.8158, 3.4879, 12.3945], [7.6561, 4.7923, 12.3941], [9.838, 0.6452, 12.5591], [1.1287, -0.6096, 12.4758], [5.4848, -6.8924, 13.765], [5.4737, -1.3758, 13.7959], [3.3082, -0.5214, 14.8014], [7.7422, 0.5056, 14.7332], [3.246, -3.4897, 14.8713], [7.6739, 3.5052, 14.8947], [7.6477, -2.0747, 10.0783], [3.2875, 2.075, 10.0868], [5.4713, 0.0055, 11.3243], [7.6646, -6.2073, 12.4374], [9.8082, -2.0748, 12.3814], [5.4974, 4.1696, 13.6419], [7.7869, -2.2102, 14.6488], [3.1884, 2.1575, 14.6842], [7.6532, 6.2017, 10.0799], [9.8395, 2.0616, 10.0973], [12.0014, 0.0066, 11.2975], [7.657, 2.0772, 12.4757], [3.2705, -2.0485, 12.4823], [5.4387, -4.1404, 13.6444], [7.7498, 6.2256, 14.667], [9.7447, 2.1128, 14.6925]]}}}}, "for reference, copper's vacancy on (111), calculated alike": {"migration barrier, eV": {"r²SCAN": 0.74, "PBEsol": 0.75, "RPBE": 0.63}, "activation energy, with its formation, eV": {"r²SCAN": 1.61, "PBEsol": 1.68, "RPBE": 1.35}}, "doubts": ["Some of these results are doubtful; see the notes after them."], "notes_on_the_results": {"doubts": ["In r²SCAN the Si adatom on (11-20) forms for under 0.15 eV, so in equilibrium this face wouldn't stay as it was cut.", "In r²SCAN the Ta vacancy on (11-20) forms for under 0.15 eV, so in equilibrium this face wouldn't stay as it was cut."]}, "run_times": ["r²SCAN relaxation of the crystal, and its stresses in each functional, in the DFT code (9 atoms): 90 s on 16 vCPUs (AMD EPYC).", "r²SCAN relaxation of the clean face in the DFT code (36 atoms): 85 s on 16 vCPUs (Intel Xeon).", "r²SCAN relaxation, 8 runs (71 to 72 atoms): 9 to 13 s each on one H100.", "r²SCAN single point, with a search for lower electronic states, in the DFT code, 12 runs (71 to 72 atoms): 18 to 25 s each on one H100.", "PBEsol single point, with a search for lower electronic states, in the DFT code, 12 runs (71 to 72 atoms): 14 to 18 s each on one H100.", "RPBE single point, with a search for lower electronic states, in the DFT code, 12 runs (71 to 72 atoms): 13 to 32 s each on one H100.", "r²SCAN vibrations in the DFT code (72 atoms): 72 s on one H100.", "search for forms and paths on a learned potential (71 atoms): 747 s on 16 vCPUs (AMD EPYC).", "r²SCAN single points on proposed structures in the DFT code, 4 runs (71 atoms): 14 to 20 s each on one H100.", "r²SCAN climbing-image elastic band in the DFT code, 5 runs (71 atoms): 24 to 33 s each on one H100.", "r²SCAN climbing-image elastic band in the DFT code, 2 runs (71 atoms): 331 to 722 s each on 16 vCPUs (AMD EPYC, AMD EPYC 9755).", "r²SCAN vibrations, for some of the atoms, in the DFT code, 11 runs (71 atoms): 71 to 116 s each on one H100.", "search for forms and paths on a learned potential (71 atoms): 1,019 s on 32 vCPUs (AMD EPYC)."]}